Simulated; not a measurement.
{"formula": "Mg3Pt2Sn", "space_group": "Pmc2_1", "property": "Mössbauer parameters", "of": {"nucleus": "119Sn"}, "method": {"name": "r²SCAN", "program": "dft", "known_error": "In our tests its isomer shifts missed 27 measured ones by 0.12 mm/s on average, and its splittings were typically a quarter off, and too large for tin(II)."}, "notes": ["The parameters are for atoms at rest. Velocities are for the γ ray of 23.87 keV. The splitting has the sign of eQVzz, for the excited level's tabulated quadrupole moment Q of −132 mb (Stone, IAEA, INDC(NDS)-0833, 2021).", "The isomer shift is against CaSnO₃ or SnO₂, from the density at the nucleus by a straight line that is fitted to the measured shifts of 27 sites. How well it ranks similar crystals hasn't been tested.", "Spin–orbit coupling is left out, which can move the gradients at and beside Pt and Sn. In our tests it moved some heavy elements' by next to nothing, and Bi's in Bi₂Se₃ by over half."], "values": {"sites": {"Sn": {"isomer_shift_mm_per_s": 1.89, "quadrupole_splitting_mm_per_s": -0.61, "Vzz_1e21_V_per_m2": 7.28, "asymmetry": 0.17, "Vzz_axis": "towards a neighbouring Mg"}}}, "structure": {"cell": {"a": 4.115, "b": 8.379, "c": 6.408}, "sites": [["Mg", "2a", 0, 0.0699, 0], ["Mg", "2a", 0, 0.2956, 0.4], ["Mg", "2b", 0.5, 0.1963, 0.6967], ["Pt", "2a", 0, 0.3956, 0.7933], ["Pt", "2b", 0.5, 0.1122, 0.2896], ["Sn", "2b", 0.5, 0.408, 0.0899]], "relaxed_in": "r²SCAN", "starting_structure": "a calculated one from the Alexandria database"}, "ground_state": {"method": "r²SCAN", "program": "dft", "energy_above_hull_meV_per_atom": 78, "magnetic_order": "none"}, "notes_on_the_results": {"notes": ["At Sn, a coarser mesh of k-points changes the quadrupole splitting by 0.04 mm/s.", "By Löwdin's projections, Sn's valence shell holds 1.64 s and 3.11 p electrons, of which the p orbital along the axis of Vzz holds 0.99 electrons, and the two across it 1.06 each on average. These counts move charge from anions to cations, so they compare only between sites with like neighbours, and to about 0.03 electron. In our tests an imbalance of under 0.2 electron followed the gradient poorly. In a few test crystals an s electron was worth about +3.6 mm/s of shift, and a p electron −0.4."]}, "run_times": {"this_property": ["r²SCAN single point with electric field gradients (12 atoms, 864 k-points): 25 s on 16 vCPUs (AMD EPYC).", "r²SCAN single point with electric field gradients (12 atoms, 400 k-points): 37 s on 4 vCPUs (AMD EPYC).", "r²SCAN single point (12 atoms, 400 k-points): 63 s on 4 vCPUs (AMD EPYC).", "Together these used 13 vCPU-minutes."]}}